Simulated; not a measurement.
{"formula": "Ir4Au2B3", "space_group": "Amm2", "property": "optical response and colour of a metal", "method": {"name": "r²SCAN", "program": "dft", "known_error": "In our tests on 21 metals, its reflectance near 633 nm missed the measured one by 4 percentage points in the median, but by 19 to 28 in copper, TiN and AuAl₂, and in an earlier test by 38 in VN."}, "notes": ["The spectrum is that of independent particles, without local fields or spin–orbit coupling. The free electrons' damping isn't calculated, but taken as 0.1 eV. The transitions between bands are smeared by 0.1 eV, and their lifetimes, which would smooth peaks and dips, are left out.", "A reflectance is a flat surface's at normal incidence, and the colour is that of its mirror reflection in daylight. They and ε are means over polarisations. The film is free-standing and has that mean ε, and the sunlight is AM1.5G. The sphere is far smaller than the wavelength, and a value for a range is a mean over photon energy.", "r²SCAN puts the filled d bands of Au too high, so any transitions from them begin too low, in a true metal by some tenths of an eV.", "The lowest plasmon is taken as the first energy at which ε₁ rises through zero with an ε₂ under 2, or under 5 if that zero is sharp. The strongest peak of energy loss can lie far higher. Over 8 eV ε₁ often grazes zero, so the plasmon can be many eV wide, and another zero could have counted. Its energy hasn't been tested against measurement."], "values": {"unscreened_plasma_energy_of_free_electrons_eV": 5.3, "least_unscreened_plasma_energy_over_polarisations_eV": 2.73, "polarisation_of_plasmon_and_onset": "along b", "lowest_plasmon_eV": 23.72, "interband_onset_eV": null, "reflectance_percent": {"450 nm": 49, "550 nm": 50, "633 nm": 49, "650 nm": 50}, "permittivity_at_633_nm": {"ε1": 2.7, "ε2": 18}, "interband_ε2": {"0.5 eV": 41, "0.75 eV": 40, "1 eV": 34, "1.25 eV": 27, "1.5 eV": 22, "2 eV": 17, "3 eV": 15, "5 eV": 9.5}, "colour_CIELAB": {"L*": 76, "a*": -2, "b*": 1, "C*": 2}, "sunlight_absorbed_by_an_opaque_piece_percent": 41, "daylight_through_a_10_nm_film_percent": 24, "width_of_hyperbolic_range_eV": 0.0, "absorption_of_a_small_sphere_in_water_um2_per_um3": {"400 to 700 nm": 14, "700 to 1350 nm": 6.0}, "mean_interband_ε2_from_800_to_2500_nm": 33}, "structure": {"cell": {"a": 2.811, "b": 2.838, "c": 28.406}, "sites": [["Ir", "2a", 0, 0, 0], ["Ir", "2a", 0, 0, 0.4112], ["Ir", "2b", 0.5, 0, 0.0903], ["Ir", "2b", 0.5, 0, 0.6811], ["Au", "2a", 0, 0, 0.2586], ["Au", "2b", 0.5, 0, 0.8343], ["B", "2a", 0, 0, 0.1517], ["B", "2a", 0, 0, 0.555], ["B", "2b", 0.5, 0, 0.9428]], "relaxed_in": "r²SCAN", "starting_structure": "a guess, made by putting other elements into another crystal's structure, and relaxing or resizing it with learned potentials"}, "ground_state": {"method": "r²SCAN", "program": "dft", "energy_above_hull_meV_per_atom": 46, "magnetic_order": "none"}, "notes_on_the_results": {"notes": ["The free electrons' plasma energy is 5.30 eV (6.1 along a, 6.3 along b and 2.7 along c). The plasmon is given for light polarised along b, where the crystal conducts best. That polarisation's ε₁ first rises through zero at 1.71 eV, but with an ε₂ of 17 that is too damped to count as a plasmon. The lowest zero that is sharp, or has little loss, is the plasmon at 23.72 eV.", "For light polarised along b, the ε₂ of the transitions between bands is already over 1 at 0.3 eV, the lowest energy that is looked at, so no onset is given. A clear window, in which it stays under 1 just above the plasmon, is looked for only where the plasmon lies under 5 eV.", "At 633 nm, depending on the polarisation, it reflects 48% along a, 52% along b and 49% along c, a contrast of 4 points.", "The absorption of a small sphere of it in water has no strong, clear peak between 0.5 and 5 eV, but rises to 46 μm² per μm³ by 5 eV. The sphere's plasmon needs ε₁ near −3.5 and a small ε₂.", "From 2.36 eV to 3.97 eV, ε₁ is negative for one polarisation and positive for another, and that is the widest of several such stretches. But to count as hyperbolic it has to be larger in size than ε₂ in both, and no such range is 0.05 eV wide. Within that stretch it comes nearest at 3.12 eV, where ε is −0.53 + 14i along a, −3.9 + 14i along b and 4.0 + 13i along c."]}, "run_times": {"this_property": ["r²SCAN single point with independent-particle optics (9 atoms, 512 k-points, 128-point k-mesh for the optics, 117 bands, k·p interpolation between the k-points): 95 s on 4 vCPUs (AMD EPYC)."]}}